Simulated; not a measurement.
{"property": "XPS core-level shifts at a defect", "host": "quartz-type GeO₂", "formula": "GeO2", "space_group": "P3_121", "defect": "F on a site of O next to Y on a site of Ge", "symbol": "F_O–Y_Ge(0)", "charge": 0, "series": ["Core-level shifts of Y in quartz-type GeO₂", "Core-level shifts of F in quartz-type GeO₂", "Core-level shifts of the host's atoms around a guest on a site of O next to Y on a site of Ge in quartz-type GeO₂"], "method": "Every value is calculated by DFT, and not measured, in the plane-wave PAW program VASP 6.6.1. The cell has 126 sites, on a lattice from r²SCAN in our DFT code, with one mean-value k-point, a cutoff of 410 eV, a finer grid for the density than usual and the PAW files F, Ge_d_GW, O and Y_sv. The start is the lowest state of this charge in an earlier search of many sites, shapes and spins, in r²SCAN and HSE06. Its relaxation is in the meta-GGA r²SCAN, as a closed shell. That state's bonds, charges and core levels are used to choose at most three atoms, within 5.5 Å of the defect. On that structure, r²SCAN, the screened hybrid HSE06 and the GGA PBEsol give each one's binding energy as the difference of two total energies (ΔSCF), without and with a whole core hole. Its electron leaves the cell, the valence electrons relax, and the atoms and the other core electrons are held. The hole has no spin, and there is no spin–orbit coupling. Such an energy holds a constant of the PAW file, so only its shift is given, from a reference in the same supercell. Our own code aligns each cell with the perfect one by its far atoms' core levels, and takes out the potential of a charged defect's images, as Kumagai and Oba's point charges (Phys. Rev. B 89, 195205) in the crystal's calculated static permittivity. Bader charges are from critic2, with the smooth valence density summed in the whole density's basins, so they can differ from all-electron ones. The warm-ups start from neutral atoms' density, which in a charged cell draws a harmless warning from VASP's mixer (BRMIX).", "definitions": "A positive shift is to a higher binding energy. It's that between two peaks of one sample, with one Fermi level, in the limit of few defects. A defect that moves the Fermi level also moves all the peaks together, which isn't counted. A charged defect's own potential is counted, with no screening by free carriers or by a nearby defect of the other sign. The initial-state part is from the Kohn–Sham core level in the ground state, and the screening part is the rest, which is negative where the electrons screen the hole better than at the reference. The final state is the one that an SCF with a closed shell reached, and there are no satellites, widths or intensities. Few atoms lie beside a dilute defect, so a shift doesn't show that its peak could be seen. A small v is a vacancy.", "lab_check": "This method missed its lab check, whose mark was a mean miss of 25%. On 36 shifts of a host's atom with one or two known bonds changed, r²SCAN's mean miss was 0.63 eV, or 56% of the measured shifts' mean size (59% in HSE06 and 52% in PBEsol). Of the 34 that were measured at 0.3 eV or more, it gave 33 the right sign and 1 almost no shift, but it gave the smaller shift of Si–H in silicon the wrong sign. All are lines of O, C, Si, Ge or As, so no metal's line was checked, and none was measured at a lone defect in a bulk crystal. They are of the same bond at a surface, at an interface or in a film, where its strain, screening and charge differ. Our shift was too large in 13 of the 14 where our defect was charged (mostly O–H), and too small in 15 of the 22 where it was neutral. On 6 shifts between two forms of a guest, mostly in heavily doped or implanted samples, r²SCAN's mean miss was 2.55 eV (89%), with every sign right. Most of that miss is from two shifts in SiO₂ between forms of opposite charge, which it made about 2.5 times too large.", "known_error": "In our tests in r²SCAN, a cell about twice as large moved 35 shifts at 16 charged defects by a mean 0.02 eV (1.5% of their mean size) and at most 0.08, and 12 shifts at 6 neutral ones by a mean 0.04 eV (6%) and at most 0.15, at a deep defect in silicon. A cutoff of 600 eV with harder PAW files for the light elements moved 20 shifts by a mean 0.01 eV (0.7%). Like atoms' core levels in the perfect cells differ by up to 0.04 eV, and mostly by under 0.01, so a shift of under 0.1 eV means little. Searching 61 defects again, with three times the random moves, found a lower state at 7 of their 183 stable charges (4%).", "lines": [{"line": "Y 3d", "atom": "Y1", "which": "the defect's own Y", "neighbours_in_r²SCAN": "3 O at 2.07 to 2.08 Å and 1 F at 2.21 Å", "Bader_charge_in_r²SCAN_e": 2.25, "against": "the line of Y_Ge(-1) in the same crystal", "shift_eV": {"r²SCAN": 1.32, "HSE06": 1.34, "PBEsol": 1.28}, "agreement_between_methods": "The three methods agree on the sign. They span 0.06 eV, or 5% of their mean size.", "parts_in_r²SCAN_eV": {"initial_state": 1.27, "screening": 0.05}, "alignment_and_images_included_in_r²SCAN_eV": 0.55, "reference_sites_in_r²SCAN": [{"neighbours": "4 O at 2.11 to 2.12 Å", "Bader_charge_e": 2.23}]}, {"line": "F 1s", "atom": "F2", "which": "the defect's own F", "neighbours_in_r²SCAN": "1 Ge at 1.82 Å and 1 Y at 2.21 Å", "Bader_charge_in_r²SCAN_e": -0.77, "against": "the line of F_O(+1) in the same crystal", "shift_eV": {"r²SCAN": -1.31, "HSE06": -1.33, "PBEsol": -1.26}, "agreement_between_methods": "The three methods agree on the sign. They span 0.07 eV, or 5% of their mean size.", "parts_in_r²SCAN_eV": {"initial_state": -1.59, "screening": 0.28}, "alignment_and_images_included_in_r²SCAN_eV": -0.51, "reference_sites_in_r²SCAN": [{"neighbours": "2 Ge at 1.88 to 1.92 Å", "Bader_charge_e": -0.74}]}, {"line": "O 1s", "atom": "O6", "which": "the O whose bonds the defect changes most, or one of several such, which is on or near a site of its own, 2.1 Å from the nearest part of the defect", "neighbours_in_r²SCAN": "1 Ge at 1.71 Å and 1 Y at 2.08 Å", "Bader_charge_in_r²SCAN_e": -1.29, "against": "the line of O in the perfect crystal", "shift_eV": {"r²SCAN": -1.57, "HSE06": -1.63, "PBEsol": -1.49}, "agreement_between_methods": "The three methods agree on the sign. They span 0.14 eV, or 9% of their mean size.", "parts_in_r²SCAN_eV": {"initial_state": -1.46, "screening": -0.11}, "alignment_and_images_included_in_r²SCAN_eV": 0.03, "reference_sites_in_r²SCAN": [{"neighbours": "2 Ge at 1.75 to 1.76 Å", "Bader_charge_e": -1.26}]}], "structure_in_r²SCAN": {"shape": "One Y lies on a 4-fold site of Ge, with 3 O at 2.07 to 2.08 Å and 1 F at 2.21 Å. One F lies 0.63 Å from a 2-fold site of O, with 1 Ge at 1.82 Å and 1 Y at 2.21 Å. Those two atoms are 2.21 Å apart.", "largest_force_eV_per_Å": 0.03, "triplet_above_the_closed_shell_at_this_structure_and_k_point_eV": 4.23, "nearest_and_most_shifted_atoms": {"columns": "atom, x, y and z (Å from the defect's middle), Bader charge (e), and initial-state shift (eV; F 1s, Ge 2p, O 1s and Y 3d) from its own site in the perfect crystal, or for one of the defect's own atoms from its reference", "rows": ["Y1 -1.005 -0.112 0.440 +2.25 +1.27", "F2 1.005 0.112 -0.440 -0.77 -1.59", "Ge3 1.785 -0.750 -1.835 +2.52 +0.82", "O4 -1.847 1.683 1.033 -1.30 -1.41", "O5 -1.400 -1.374 2.048 -1.29 -1.42", "O6 -2.016 -0.981 -1.160 -1.29 -1.46", "O7 3.311 -0.984 -1.067 -1.25 +0.51", "O8 1.364 0.352 -3.097 -1.24 +0.47", "O9 0.842 -2.190 -2.007 -1.25 +0.50", "O10 3.262 1.285 0.878 -1.25 +0.23", "Ge11 3.978 -0.239 0.408 +2.52 +0.27", "O12 1.189 0.308 2.682 -1.28 +0.35", "Ge13 -0.367 -2.678 2.431 +2.48 -0.50", "O14 0.641 -2.959 0.985 -1.27 -0.09", "O15 3.184 2.093 -2.007 -1.26 +0.19", "O16 -1.796 2.093 -1.954 -1.26 +0.05", "Ge17 -2.876 1.899 2.388 +2.49 -0.53", "Ge18 -3.653 -0.719 -1.566 +2.49 -0.59"]}, "references": {"F_O(+1)": "One F lies on a 2-fold site of O, with 2 Ge at 1.88 to 1.92 Å.", "Y_Ge(-1)": "One Y lies on a 4-fold site of Ge, with 4 O at 2.11 to 2.12 Å."}, "primitive_cell_Å": ["4.9873 0.0000 0.0000", "-2.4936 4.3191 0.0000", "0.0000 0.0000 5.6746"], "supercell_matrix": [[0, 1, -2], [2, -1, 0], [-3, -2, 0]], "nearest_image_Å": 12.4}, "run_times": ["r²SCAN relaxation in VASP, with core levels and a triplet's single point, 3 runs (126 atoms): 1,260 to 1,973 s each on 16 vCPUs (AMD EPYC, Intel Xeon).", "r²SCAN relaxation of the perfect cell in VASP, with core levels (126 atoms): 855 s on 16 vCPUs (AMD EPYC).", "r²SCAN single point in VASP, and its Bader charges in critic2, 4 runs (126 atoms): 316 to 512 s each on 16 vCPUs (AMD EPYC, Intel Xeon).", "r²SCAN single points without a core hole and with each, in VASP, from a semilocal warm-up, 4 runs (126 atoms): 389 to 1,739 s each on 16 vCPUs (AMD EPYC, Intel Xeon).", "HSE06 single point without a core hole, in VASP, from a semilocal warm-up, 4 runs (126 atoms): 1,288 to 1,866 s each on 16 vCPUs (AMD EPYC).", "HSE06 single point with a core hole, in VASP, from a semilocal warm-up, 6 runs (126 atoms): 1,273 to 1,854 s each on 16 vCPUs (AMD EPYC, Intel Xeon).", "PBEsol single points without a core hole and with each, in VASP, from a semilocal warm-up, 4 runs (126 atoms): 196 to 911 s each on 16 vCPUs (AMD EPYC).", "PBEsol single point without a core hole, in VASP, from a semilocal warm-up (126 atoms): 123 s on 16 vCPUs (AMD EPYC)."]}